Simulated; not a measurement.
{"material": "amorphous Nb₁O₁.₅₂N₀.₆₅ on 4H-SiC", "family": "amorphous insulators on GaN and silicon carbide", "design": {"channel": "4H-SiC", "host": "Nb", "guest": null, "share": 0.1, "nitrogen": 0.3}, "what": "one periodic stack of amorphous Nb₁O₁.₅₂N₀.₆₅ and 4H-SiC(0001), with two interfaces", "formula": "Nb31C120H24N23O55Si120", "method": "Quenched from the melt with the learned potential PET-MAD, and partly relaxed in r²SCAN with the channel's inner planes held. The barriers use this stack's line-up, HSE06 edges for the channel, and dielectric-dependent PBE0 edges for the vibrating glass. The channel is two mirrored halves, whose backs are capped with hydrogen and face each other across a gap.", "check_against_measurements": {"summary": "Barriers for holes were compared with 18 photoemission values from three groups, mostly of simple oxides on GaN. A change of insulator within one group's values was 0.63 eV off, against 1.03 eV for predicting no change, but among the metal oxides alone it was hardly better than predicting no change. Barriers for electrons failed the same check (1.6 eV off, no better than no change), and oxynitrides, the interface's own dipole and the other properties are unchecked.", "properties": {"barrier for holes": {"bar": "missed, with an error in a change of 0.63 eV, where 0.5 was allowed and predicting no change gives 1.03", "least_change_taken_as_resolved": "0.65 eV"}}, "failed": {"barrier for electrons": "an error in a change of 1.63 eV, against a bar of 0.50 and 1.60 for predicting no change"}}, "known_limit": "Against 12 measured cases on GaN and SiC, ten of this method's conduction edges were within about 0.8 eV, as often high as low. MgO's was about 3 eV too low, and that of an oxide of Al and Ti 1.5 eV too high. So a change in the barrier for electrons between insulators was no better than predicting none.", "caveats": ["By our own rule, a cell is partly crystallised if its cations' strongest Bragg peak is over half a perfect crystal's. Glassy ones have 0.15 to 0.4 of it, and some lie between.", "The hybrid's gaps of these glasses can miss those of real films by about 2 eV either way. Silica's is 9.9 eV against a measured 8.9 (Afanas'ev and Stesmans, 2000), and MgO's barriers on GaN are 2.3 eV for holes and 0.1 for electrons, against a measured 1.2 and 2.8 (Supardan and colleagues, 2019)."], "quench_ps": 13.8, "partly_crystallised": false, "strongest_bragg_peak_of_the_cations": 0.313, "barriers_ev": {"electrons": -0.611, "holes": 1.078}, "r2scan_gap_at_one_k_point_ev": 1.754, "largest_force_left_ev_angstrom": 0.126, "structure_from_learned_potential": {"lattice_angstrom": [[9.228, 5.328, 0.0], [-9.228, 5.328, 0.0], [0.0, 0.0, 49.916]], "sites_fractional": [["Si", 0.9978, 0.5016, 0.5489], ["Si", 0.1623, 0.8377, 0.5498], ["Si", 0.9963, 0.0021, 0.5499], ["Si", 0.1674, 0.3402, 0.5498], ["Si", 0.3311, 0.668, 0.5477], ["Si", 0.3345, 0.1707, 0.5495], ["Si", 0.5006, 0.5031, 0.5497], ["Si", 0.666, 0.8361, 0.548], ["Si", 0.4984, 0.0033, 0.5474], ["Si", 0.6653, 0.3381, 0.5504], ["Si", 0.832, 0.6688, 0.55], ["Si", 0.8338, 0.1696, 0.5488], ["C", 0.1653, 0.6708, 0.5369], ["C", 0.3305, 0.0027, 0.5366], ["C", 0.1657, 0.1696, 0.5381], ["C", 0.3341, 0.503, 0.5363], ["C", 0.4981, 0.8353, 0.5357], ["C", 0.4996, 0.3358, 0.5367], ["C", 0.666, 0.6685, 0.5363], ["C", 0.8328, 0.0024, 0.5359], ["C", 0.6663, 0.1716, 0.5371], ["C", 0.8307, 0.5015, 0.5365], ["C", 0.9972, 0.8363, 0.5367], ["C", 0.0006, 0.3363, 0.5364], ["Si", 0.1661, 0.6675, 0.4988], ["Si", 0.3324, 0.0004, 0.4986], ["Si", 0.1663, 0.1671, 0.4992], ["Si", 0.3337, 0.5004, 0.4986], ["Si", 0.4998, 0.8333, 0.4982], ["Si", 0.5003, 0.334, 0.4988], ["Si", 0.6667, 0.6666, 0.4987], ["Si", 0.8336, 0.0001, 0.4985], ["Si", 0.667, 0.1683, 0.4988], ["Si", 0.8323, 0.5, 0.4989], ["Si", 0.9991, 0.8336, 0.4989], ["Si", 0.0002, 0.3338, 0.4987], ["C", 0.1667, 0.5, 0.4861], ["C", 0.3333, 0.8333, 0.4861], ["C", 0.1667, 1.0, 0.4861], ["C", 0.3333, 0.3333, 0.4861], ["C", 0.5, 0.6667, 0.4861], ["C", 0.5, 0.1667, 0.4861], ["C", 0.6667, 0.5, 0.4861], ["C", 0.8333, 0.8333, 0.4861], ["C", 0.6667, 1.0, 0.4861], ["C", 0.8333, 0.3333, 0.4861], ["C", 0.0, 0.6667, 0.4861], ["C", 0.0, 0.1667, 0.4861], ["Si", 0.1667, 0.5, 0.4481], ["Si", 0.3333, 0.8333, 0.4481], ["Si", 0.1667, 1.0, 0.4481], ["Si", 0.3333, 0.3333, 0.4481], ["Si", 0.5, 0.6667, 0.4481], ["Si", 0.5, 0.1667, 0.4481], ["Si", 0.6667, 0.5, 0.4481], ["Si", 0.8333, 0.8333, 0.4481], ["Si", 0.6667, 1.0, 0.4481], ["Si", 0.8333, 0.3333, 0.4481], ["Si", 0.0, 0.6667, 0.4481], ["Si", 0.0, 0.1667, 0.4481], ["C", 0.1667, 0.6667, 0.4355], ["C", 0.3333, 0.0, 0.4355], ["C", 0.1667, 0.1667, 0.4355], ["C", 0.3333, 0.5, 0.4355], ["C", 0.5, 0.8333, 0.4355], ["C", 0.5, 0.3333, 0.4355], ["C", 0.6667, 0.6667, 0.4355], ["C", 0.8333, 0.0, 0.4355], ["C", 0.6667, 0.1667, 0.4355], ["C", 0.8333, 0.5, 0.4355], ["C", 0.0, 0.8333, 0.4355], ["C", 0.0, 0.3333, 0.4355], ["Si", 0.1667, 0.6667, 0.3977], ["Si", 0.3333, 0.0, 0.3977], ["Si", 0.1667, 0.1667, 0.3977], ["Si", 0.3333, 0.5, 0.3977], ["Si", 0.5, 0.8333, 0.3977], ["Si", 0.5, 0.3333, 0.3977], ["Si", 0.6667, 0.6667, 0.3977], ["Si", 0.8333, 0.0, 0.3977], ["Si", 0.6667, 0.1667, 0.3977], ["Si", 0.8333, 0.5, 0.3977], ["Si", 0.0, 0.8333, 0.3977], ["Si", 0.0, 0.3333, 0.3977], ["C", 1.0, 0.5, 0.3852], ["C", 0.1667, 0.8333, 0.3852], ["C", 0.0, 0.0, 0.3852], ["C", 0.1667, 0.3333, 0.3852], ["C", 0.3333, 0.6667, 0.3852], ["C", 0.3333, 0.1667, 0.3852], ["C", 0.5, 0.5, 0.3852], ["C", 0.6667, 0.8333, 0.3852], ["C", 0.5, 1.0, 0.3852], ["C", 0.6667, 0.3333, 0.3852], ["C", 0.8333, 0.6667, 0.3852], ["C", 0.8333, 0.1667, 0.3852], ["Si", 1.0, 0.5, 0.3472], ["Si", 0.1667, 0.8333, 0.3472], ["Si", 0.0, 0.0, 0.3472], ["Si", 0.1667, 0.3333, 0.3472], ["Si", 0.3333, 0.6667, 0.3472], ["Si", 0.3333, 0.1667, 0.3472], ["Si", 0.5, 0.5, 0.3472], ["Si", 0.6667, 0.8333, 0.3472], ["Si", 0.5, 1.0, 0.3472], ["Si", 0.6667, 0.3333, 0.3472], ["Si", 0.8333, 0.6667, 0.3472], ["Si", 0.8333, 0.1667, 0.3472], ["C", 0.1667, 0.6667, 0.3346], ["C", 0.3333, 0.0, 0.3346], ["C", 0.1667, 0.1667, 0.3346], ["C", 0.3333, 0.5, 0.3346], ["C", 0.5, 0.8333, 0.3346], ["C", 0.5, 0.3333, 0.3346], ["C", 0.6667, 0.6667, 0.3346], ["C", 0.8333, 0.0, 0.3346], ["C", 0.6667, 0.1667, 0.3346], ["C", 0.8333, 0.5, 0.3346], ["C", 0.0, 0.8333, 0.3346], ["C", 0.0, 0.3333, 0.3346], ["H", 0.1667, 0.6667, 0.3132], ["H", 0.3333, 0.0, 0.3132], ["H", 0.1667, 0.1667, 0.3132], ["H", 0.3333, 0.5, 0.3132], ["H", 0.5, 0.8333, 0.3132], ["H", 0.5, 0.3333, 0.3132], ["H", 0.6667, 0.6667, 0.3132], ["H", 0.8333, 0.0, 0.3132], ["H", 0.6667, 0.1667, 0.3132], ["H", 0.8333, 0.5, 0.3132], ["H", 0.0, 0.8333, 0.3132], ["H", 0.0, 0.3333, 0.3132], ["Si", 0.0001, 0.5013, 1.0], ["Si", 0.1663, 0.8328, 0.0011], ["Si", 0.9987, 0.9983, 0.0003], ["Si", 0.1663, 0.3323, 0.9986], ["Si", 0.331, 0.6655, 0.0006], ["Si", 0.3358, 0.1673, 0.9994], ["Si", 0.5004, 0.4975, 0.9997], ["Si", 0.6664, 0.8336, 0.0005], ["Si", 0.4975, 0.9993, 0.9994], ["Si", 0.6691, 0.3345, 0.0002], ["Si", 0.8359, 0.6673, 0.0], ["Si", 0.8339, 0.1646, 0.9999], ["C", 0.1657, 0.6661, 0.0132], ["C", 0.3328, 0.9998, 0.0128], ["C", 0.1668, 0.1659, 0.0117], ["C", 0.3335, 0.4992, 0.012], ["C", 0.4993, 0.8329, 0.0121], ["C", 0.5015, 0.3328, 0.0128], ["C", 0.6672, 0.6666, 0.0118], ["C", 0.8333, 0.9993, 0.0131], ["C", 0.6669, 0.1655, 0.0118], ["C", 0.8342, 0.5005, 0.0129], ["C", 0.0004, 0.8337, 0.013], ["C", 0.9995, 0.3333, 0.0118], ["Si", 0.1663, 0.6664, 0.0507], ["Si", 0.3333, 0.0002, 0.0504], ["Si", 0.1668, 0.1666, 0.05], ["Si", 0.3332, 0.4995, 0.0501], ["Si", 0.4998, 0.8334, 0.0503], ["Si", 0.5002, 0.3331, 0.0504], ["Si", 0.6667, 0.6665, 0.0502], ["Si", 0.8335, 0.0, 0.0507], ["Si", 0.6666, 0.1664, 0.0501], ["Si", 0.8335, 0.5002, 0.0505], ["Si", 0.0001, 0.8335, 0.0506], ["Si", 0.9999, 0.3333, 0.05], ["C", 0.1667, 0.5, 0.0629], ["C", 0.3333, 0.8333, 0.0629], ["C", 0.1667, 1.0, 0.0629], ["C", 0.3333, 0.3333, 0.0629], ["C", 0.5, 0.6667, 0.0629], ["C", 0.5, 0.1667, 0.0629], ["C", 0.6667, 0.5, 0.0629], ["C", 0.8333, 0.8333, 0.0629], ["C", 0.6667, 1.0, 0.0629], ["C", 0.8333, 0.3333, 0.0629], ["C", 0.0, 0.6667, 0.0629], ["C", 0.0, 0.1667, 0.0629], ["Si", 0.1667, 0.5, 0.1009], ["Si", 0.3333, 0.8333, 0.1009], ["Si", 0.1667, 1.0, 0.1009], ["Si", 0.3333, 0.3333, 0.1009], ["Si", 0.5, 0.6667, 0.1009], ["Si", 0.5, 0.1667, 0.1009], ["Si", 0.6667, 0.5, 0.1009], ["Si", 0.8333, 0.8333, 0.1009], ["Si", 0.6667, 1.0, 0.1009], ["Si", 0.8333, 0.3333, 0.1009], ["Si", 0.0, 0.6667, 0.1009], ["Si", 0.0, 0.1667, 0.1009], ["C", 0.1667, 0.6667, 0.1135], ["C", 0.3333, 0.0, 0.1135], ["C", 0.1667, 0.1667, 0.1135], ["C", 0.3333, 0.5, 0.1135], ["C", 0.5, 0.8333, 0.1135], ["C", 0.5, 0.3333, 0.1135], ["C", 0.6667, 0.6667, 0.1135], ["C", 0.8333, 0.0, 0.1135], ["C", 0.6667, 0.1667, 0.1135], ["C", 0.8333, 0.5, 0.1135], ["C", 0.0, 0.8333, 0.1135], ["C", 0.0, 0.3333, 0.1135], ["Si", 0.1667, 0.6667, 0.1513], ["Si", 0.3333, 0.0, 0.1513], ["Si", 0.1667, 0.1667, 0.1513], ["Si", 0.3333, 0.5, 0.1513], ["Si", 0.5, 0.8333, 0.1513], ["Si", 0.5, 0.3333, 0.1513], ["Si", 0.6667, 0.6667, 0.1513], ["Si", 0.8333, 0.0, 0.1513], ["Si", 0.6667, 0.1667, 0.1513], ["Si", 0.8333, 0.5, 0.1513], ["Si", 0.0, 0.8333, 0.1513], ["Si", 0.0, 0.3333, 0.1513], ["C", 1.0, 0.5, 0.1638], ["C", 0.1667, 0.8333, 0.1638], ["C", 0.0, 0.0, 0.1638], ["C", 0.1667, 0.3333, 0.1638], ["C", 0.3333, 0.6667, 0.1638], ["C", 0.3333, 0.1667, 0.1638], ["C", 0.5, 0.5, 0.1638], ["C", 0.6667, 0.8333, 0.1638], ["C", 0.5, 1.0, 0.1638], ["C", 0.6667, 0.3333, 0.1638], ["C", 0.8333, 0.6667, 0.1638], ["C", 0.8333, 0.1667, 0.1638], ["Si", 1.0, 0.5, 0.2018], ["Si", 0.1667, 0.8333, 0.2018], ["Si", 0.0, 0.0, 0.2018], ["Si", 0.1667, 0.3333, 0.2018], ["Si", 0.3333, 0.6667, 0.2018], ["Si", 0.3333, 0.1667, 0.2018], ["Si", 0.5, 0.5, 0.2018], ["Si", 0.6667, 0.8333, 0.2018], ["Si", 0.5, 1.0, 0.2018], ["Si", 0.6667, 0.3333, 0.2018], ["Si", 0.8333, 0.6667, 0.2018], ["Si", 0.8333, 0.1667, 0.2018], ["C", 0.1667, 0.6667, 0.2144], ["C", 0.3333, 0.0, 0.2144], ["C", 0.1667, 0.1667, 0.2144], ["C", 0.3333, 0.5, 0.2144], ["C", 0.5, 0.8333, 0.2144], ["C", 0.5, 0.3333, 0.2144], ["C", 0.6667, 0.6667, 0.2144], ["C", 0.8333, 0.0, 0.2144], ["C", 0.6667, 0.1667, 0.2144], ["C", 0.8333, 0.5, 0.2144], ["C", 0.0, 0.8333, 0.2144], ["C", 0.0, 0.3333, 0.2144], ["H", 0.1667, 0.6667, 0.2358], ["H", 0.3333, 0.0, 0.2358], ["H", 0.1667, 0.1667, 0.2358], ["H", 0.3333, 0.5, 0.2358], ["H", 0.5, 0.8333, 0.2358], ["H", 0.5, 0.3333, 0.2358], ["H", 0.6667, 0.6667, 0.2358], ["H", 0.8333, 0.0, 0.2358], ["H", 0.6667, 0.1667, 0.2358], ["H", 0.8333, 0.5, 0.2358], ["H", 0.0, 0.8333, 0.2358], ["H", 0.0, 0.3333, 0.2358], ["O", 0.7397, 0.9391, 0.6726], ["O", 0.1635, 0.8308, 0.9678], ["Nb", 0.4748, 0.3496, 0.9385], ["Nb", 0.1581, 0.3312, 0.9286], ["Nb", 0.2915, 0.4986, 0.6115], ["Nb", 0.0765, 0.3643, 0.7765], ["O", 0.6737, 0.8486, 0.9672], ["Nb", 0.8569, 0.0516, 0.6085], ["N", 0.9299, 0.7916, 0.6932], ["O", 0.8261, 0.1627, 0.8515], ["O", 0.9481, 0.3809, 0.7414], ["Nb", 0.0193, 0.8518, 0.6103], ["O", 0.1725, 0.5153, 0.9188], ["O", 0.6666, 0.4724, 0.9229], ["N", 0.6489, 0.3999, 0.6916], ["N", 0.842, 0.1597, 0.5825], ["O", 0.1619, 0.9697, 0.9257], ["N", 0.6355, 0.6553, 0.6778], ["N", 0.0879, 0.2502, 0.7422], ["O", 0.979, 0.9808, 0.9671], ["Nb", 0.0613, 0.7223, 0.6874], ["N", 0.1592, 0.3276, 0.9645], ["N", 0.8498, 0.0109, 0.7261], ["O", 0.9835, 0.6842, 0.628], ["O", 0.6361, 0.7297, 0.7267], ["N", 0.4872, 0.6762, 0.6252], ["O", 0.1564, 0.4784, 0.6353], ["O", 0.3101, 0.8284, 0.9243], ["O", 0.8571, 0.9398, 0.8709], ["O", 0.3539, 0.1844, 0.5828], ["Nb", 0.791, 0.8435, 0.6994], ["N", 0.7998, 0.2471, 0.6839], ["O", 0.339, 0.367, 0.6262], ["Nb", 0.9919, 0.8301, 0.9407], ["O", 0.8526, 0.6736, 0.9674], ["N", 0.8306, 0.6693, 0.5846], ["Nb", 0.9869, 0.0549, 0.7549], ["O", 0.4386, 0.7668, 0.6883], ["N", 0.9842, 0.5014, 0.5828], ["O", 0.9881, 0.999, 0.5834], ["O", 0.9988, 0.6602, 0.9262], ["O", 0.8521, 0.8564, 0.9244], ["O", 0.4782, 0.1763, 0.9202], ["Nb", 0.2863, 0.0788, 0.6652], ["Nb", 0.6072, 0.205, 0.698], ["Nb", 0.4814, 0.8435, 0.6026], ["O", 0.3911, 0.8576, 0.6329], ["N", 0.0608, 0.3212, 0.6905], ["O", 0.8324, 0.1433, 0.9669], ["O", 0.5008, 0.4847, 0.9673], ["O", 0.15, 0.8515, 0.5824], ["N", 0.6531, 0.0596, 0.7931], ["O", 0.4214, 0.0893, 0.7669], ["O", 0.333, 0.6708, 0.5815], ["O", 0.3579, 0.2962, 0.7345], ["Nb", 0.8936, 0.2306, 0.7183], ["O", 0.8384, 0.8452, 0.6235], ["O", 0.6488, 0.5009, 0.6285], ["Nb", 0.4797, 0.6301, 0.7034], ["O", 0.3128, 0.6652, 0.968], ["O", 0.6984, 0.9938, 0.9129], ["Nb", 0.8027, 0.9893, 0.9431], ["N", 0.5061, 0.5051, 0.5844], ["Nb", 0.2526, 0.6665, 0.7423], ["Nb", 0.5666, 0.4594, 0.6665], ["O", 0.1426, 0.7233, 0.7215], ["Nb", 0.83, 0.165, 0.8115], ["Nb", 0.9509, 0.3445, 0.6574], ["O", 0.3876, 0.4336, 0.6849], ["O", 0.2165, 0.869, 0.6696], ["Nb", 0.211, 0.3209, 0.7087], ["O", 0.1822, 0.3663, 0.5821], ["N", 0.4505, 0.2296, 0.6451], ["Nb", 0.8416, 0.0778, 0.8839], ["O", 0.155, 0.5856, 0.7728], ["O", 0.4891, 0.9913, 0.58], ["O", 0.8451, 0.3429, 0.9186], ["N", 0.1186, 0.9917, 0.7478], ["O", 0.9811, 0.1541, 0.9144], ["N", 0.3541, 0.1702, 0.9651], ["N", 0.336, 0.3517, 0.9171], ["Nb", 0.8232, 0.4623, 0.9386], ["O", 0.0016, 0.5126, 0.9668], ["O", 0.005, 0.5425, 0.6737], ["Nb", 0.6517, 0.6801, 0.6057], ["Nb", 0.8575, 0.51, 0.6051], ["O", 0.6839, 0.3452, 0.9674], ["Nb", 0.3151, 0.11, 0.7374], ["Nb", 0.4758, 0.3191, 0.6092], ["O", 0.6605, 0.9799, 0.6246], ["Nb", 0.5517, 0.8959, 0.6592], ["O", 0.9252, 0.3579, 0.8022], ["O", 0.234, 0.4003, 0.7921], ["O", 0.6584, 0.3487, 0.5843], ["O", 0.1941, 0.1571, 0.6846], ["O", 0.1488, 0.9987, 0.6337], ["O", 0.9489, 0.1861, 0.6364], ["Nb", 0.1862, 0.6614, 0.9408], ["O", 0.4843, 0.9964, 0.9668], ["N", 0.9588, 0.1356, 0.7896], ["N", 0.6693, 0.156, 0.7314], ["N", 0.2941, 0.531, 0.7253], ["Nb", 0.5574, 0.0317, 0.7606], ["N", 0.3861, 0.0889, 0.7028], ["O", 0.8301, 0.3726, 0.6334], ["Nb", 0.3599, 0.0263, 0.9415], ["N", 0.6577, 0.8324, 0.5825], ["O", 0.4332, 0.8315, 0.7508], ["O", 0.5471, 0.0528, 0.6694]]}, "structure_after_r2scan": {"lattice_angstrom": [[9.228, 5.328, 0.0], [-9.228, 5.328, 0.0], [0.0, 0.0, 49.916]], "sites_fractional": [["Si", 0.9981, 0.4987, 0.5488], ["Si", 0.1631, 0.8347, 0.5493], ["Si", 0.9977, 0.9992, 0.5495], ["Si", 0.1685, 0.3386, 0.5497], ["Si", 0.3332, 0.6666, 0.5484], ["Si", 0.3347, 0.1683, 0.5488], ["Si", 0.5007, 0.5004, 0.5494], ["Si", 0.6671, 0.8332, 0.5478], ["Si", 0.4987, 0.0014, 0.5476], ["Si", 0.6657, 0.3349, 0.5497], ["Si", 0.833, 0.6655, 0.5498], ["Si", 0.8343, 0.1662, 0.549], ["C", 0.1667, 0.6683, 0.5372], ["C", 0.3313, 0.0005, 0.5365], ["C", 0.1662, 0.1681, 0.538], ["C", 0.3347, 0.5017, 0.5363], ["C", 0.4992, 0.8341, 0.536], ["C", 0.5001, 0.3338, 0.5364], ["C", 0.6669, 0.666, 0.5362], ["C", 0.8337, 0.9999, 0.5359], ["C", 0.6669, 0.1687, 0.5371], ["C", 0.8315, 0.4992, 0.5363], ["C", 0.9981, 0.8337, 0.5365], ["C", 0.0009, 0.3337, 0.5365], ["Si", 0.1665, 0.6669, 0.4989], ["Si", 0.3325, 1.0, 0.4986], ["Si", 0.1663, 0.1669, 0.4991], ["Si", 0.3337, 0.5003, 0.4986], ["Si", 0.4998, 0.8331, 0.4983], ["Si", 0.5004, 0.3337, 0.4986], ["Si", 0.6669, 0.6662, 0.4986], ["Si", 0.8337, 0.9997, 0.4984], ["Si", 0.6671, 0.1676, 0.4988], ["Si", 0.8324, 0.4997, 0.4987], ["Si", 0.9991, 0.8331, 0.4988], ["Si", 0.0002, 0.3332, 0.4987], ["C", 0.1667, 0.5, 0.4861], ["C", 0.3333, 0.8333, 0.4861], ["C", 0.1667, 1.0, 0.4861], ["C", 0.3333, 0.3333, 0.4861], ["C", 0.5, 0.6667, 0.4861], ["C", 0.5, 0.1667, 0.4861], ["C", 0.6667, 0.5, 0.4861], ["C", 0.8333, 0.8333, 0.4861], ["C", 0.6667, 1.0, 0.4861], ["C", 0.8333, 0.3333, 0.4861], ["C", 0.0, 0.6667, 0.4861], ["C", 0.0, 0.1667, 0.4861], ["Si", 0.1667, 0.5, 0.4481], ["Si", 0.3333, 0.8333, 0.4481], ["Si", 0.1667, 1.0, 0.4481], ["Si", 0.3333, 0.3333, 0.4481], ["Si", 0.5, 0.6667, 0.4481], ["Si", 0.5, 0.1667, 0.4481], ["Si", 0.6667, 0.5, 0.4481], ["Si", 0.8333, 0.8333, 0.4481], ["Si", 0.6667, 1.0, 0.4481], ["Si", 0.8333, 0.3333, 0.4481], ["Si", 0.0, 0.6667, 0.4481], ["Si", 0.0, 0.1667, 0.4481], ["C", 0.1667, 0.6667, 0.4355], ["C", 0.3333, 0.0, 0.4355], ["C", 0.1667, 0.1667, 0.4355], ["C", 0.3333, 0.5, 0.4355], ["C", 0.5, 0.8333, 0.4355], ["C", 0.5, 0.3333, 0.4355], ["C", 0.6667, 0.6667, 0.4355], ["C", 0.8333, 0.0, 0.4355], ["C", 0.6667, 0.1667, 0.4355], ["C", 0.8333, 0.5, 0.4355], ["C", 0.0, 0.8333, 0.4355], ["C", 0.0, 0.3333, 0.4355], ["Si", 0.1667, 0.6667, 0.3977], ["Si", 0.3333, 0.0, 0.3977], ["Si", 0.1667, 0.1667, 0.3977], ["Si", 0.3333, 0.5, 0.3977], ["Si", 0.5, 0.8333, 0.3977], ["Si", 0.5, 0.3333, 0.3977], ["Si", 0.6667, 0.6667, 0.3977], ["Si", 0.8333, 0.0, 0.3977], ["Si", 0.6667, 0.1667, 0.3977], ["Si", 0.8333, 0.5, 0.3977], ["Si", 0.0, 0.8333, 0.3977], ["Si", 0.0, 0.3333, 0.3977], ["C", 1.0, 0.5, 0.3852], ["C", 0.1667, 0.8333, 0.3852], ["C", 0.0, 0.0, 0.3852], ["C", 0.1667, 0.3333, 0.3852], ["C", 0.3333, 0.6667, 0.3852], ["C", 0.3333, 0.1667, 0.3852], ["C", 0.5, 0.5, 0.3852], ["C", 0.6667, 0.8333, 0.3852], ["C", 0.5, 1.0, 0.3852], ["C", 0.6667, 0.3333, 0.3852], ["C", 0.8333, 0.6667, 0.3852], ["C", 0.8333, 0.1667, 0.3852], ["Si", 1.0, 0.5, 0.3472], ["Si", 0.1667, 0.8333, 0.3472], ["Si", 0.0, 0.0, 0.3472], ["Si", 0.1667, 0.3333, 0.3472], ["Si", 0.3333, 0.6667, 0.3472], ["Si", 0.3333, 0.1667, 0.3472], ["Si", 0.5, 0.5, 0.3472], ["Si", 0.6667, 0.8333, 0.3472], ["Si", 0.5, 1.0, 0.3472], ["Si", 0.6667, 0.3333, 0.3472], ["Si", 0.8333, 0.6667, 0.3472], ["Si", 0.8333, 0.1667, 0.3472], ["C", 0.1667, 0.6667, 0.3346], ["C", 0.3333, 0.0, 0.3346], ["C", 0.1667, 0.1667, 0.3346], ["C", 0.3333, 0.5, 0.3346], ["C", 0.5, 0.8333, 0.3346], ["C", 0.5, 0.3333, 0.3346], ["C", 0.6667, 0.6667, 0.3346], ["C", 0.8333, 0.0, 0.3346], ["C", 0.6667, 0.1667, 0.3346], ["C", 0.8333, 0.5, 0.3346], ["C", 0.0, 0.8333, 0.3346], ["C", 0.0, 0.3333, 0.3346], ["H", 0.1667, 0.6667, 0.3132], ["H", 0.3333, 0.0, 0.3132], ["H", 0.1667, 0.1667, 0.3132], ["H", 0.3333, 0.5, 0.3132], ["H", 0.5, 0.8333, 0.3132], ["H", 0.5, 0.3333, 0.3132], ["H", 0.6667, 0.6667, 0.3132], ["H", 0.8333, 0.0, 0.3132], ["H", 0.6667, 0.1667, 0.3132], ["H", 0.8333, 0.5, 0.3132], ["H", 0.0, 0.8333, 0.3132], ["H", 0.0, 0.3333, 0.3132], ["Si", 0.0001, 0.5008, 0.0001], ["Si", 0.1663, 0.8325, 0.0012], ["Si", 0.9979, 0.9975, 0.0004], ["Si", 0.1656, 0.3313, 0.9984], ["Si", 0.3308, 0.6648, 0.0007], ["Si", 0.3358, 0.1668, 0.9994], ["Si", 0.5, 0.4967, 0.9997], ["Si", 0.665, 0.8319, 0.0008], ["Si", 0.4974, 0.9983, 0.9995], ["Si", 0.6691, 0.3339, 0.0003], ["Si", 0.8356, 0.6663, 0.0001], ["Si", 0.833, 0.1633, 0.9998], ["C", 0.1658, 0.6658, 0.0132], ["C", 0.3328, 0.9993, 0.0128], ["C", 0.1664, 0.1653, 0.0116], ["C", 0.333, 0.4983, 0.0119], ["C", 0.4988, 0.8321, 0.0123], ["C", 0.5015, 0.3324, 0.0128], ["C", 0.6668, 0.6656, 0.0118], ["C", 0.8325, 0.9982, 0.013], ["C", 0.6665, 0.1648, 0.0118], ["C", 0.8342, 0.5, 0.013], ["C", 0.0002, 0.8333, 0.013], ["C", 0.999, 0.3322, 0.0116], ["Si", 0.1662, 0.6664, 0.0507], ["Si", 0.3333, 0.0001, 0.0504], ["Si", 0.1667, 0.1665, 0.0499], ["Si", 0.333, 0.4993, 0.05], ["Si", 0.4997, 0.8332, 0.0503], ["Si", 0.5001, 0.3329, 0.0504], ["Si", 0.6666, 0.6662, 0.0502], ["Si", 0.8332, 0.9998, 0.0506], ["Si", 0.6666, 0.1662, 0.0501], ["Si", 0.8335, 0.5, 0.0505], ["Si", 0.0001, 0.8334, 0.0506], ["Si", 0.9997, 0.333, 0.05], ["C", 0.1667, 0.5, 0.0629], ["C", 0.3333, 0.8333, 0.0629], ["C", 0.1667, 1.0, 0.0629], ["C", 0.3333, 0.3333, 0.0629], ["C", 0.5, 0.6667, 0.0629], ["C", 0.5, 0.1667, 0.0629], ["C", 0.6667, 0.5, 0.0629], ["C", 0.8333, 0.8333, 0.0629], ["C", 0.6667, 1.0, 0.0629], ["C", 0.8333, 0.3333, 0.0629], ["C", 0.0, 0.6667, 0.0629], ["C", 0.0, 0.1667, 0.0629], ["Si", 0.1667, 0.5, 0.1009], ["Si", 0.3333, 0.8333, 0.1009], ["Si", 0.1667, 1.0, 0.1009], ["Si", 0.3333, 0.3333, 0.1009], ["Si", 0.5, 0.6667, 0.1009], ["Si", 0.5, 0.1667, 0.1009], ["Si", 0.6667, 0.5, 0.1009], ["Si", 0.8333, 0.8333, 0.1009], ["Si", 0.6667, 1.0, 0.1009], ["Si", 0.8333, 0.3333, 0.1009], ["Si", 0.0, 0.6667, 0.1009], ["Si", 0.0, 0.1667, 0.1009], ["C", 0.1667, 0.6667, 0.1135], ["C", 0.3333, 0.0, 0.1135], ["C", 0.1667, 0.1667, 0.1135], ["C", 0.3333, 0.5, 0.1135], ["C", 0.5, 0.8333, 0.1135], ["C", 0.5, 0.3333, 0.1135], ["C", 0.6667, 0.6667, 0.1135], ["C", 0.8333, 0.0, 0.1135], ["C", 0.6667, 0.1667, 0.1135], ["C", 0.8333, 0.5, 0.1135], ["C", 0.0, 0.8333, 0.1135], ["C", 0.0, 0.3333, 0.1135], ["Si", 0.1667, 0.6667, 0.1513], ["Si", 0.3333, 0.0, 0.1513], ["Si", 0.1667, 0.1667, 0.1513], ["Si", 0.3333, 0.5, 0.1513], ["Si", 0.5, 0.8333, 0.1513], ["Si", 0.5, 0.3333, 0.1513], ["Si", 0.6667, 0.6667, 0.1513], ["Si", 0.8333, 0.0, 0.1513], ["Si", 0.6667, 0.1667, 0.1513], ["Si", 0.8333, 0.5, 0.1513], ["Si", 0.0, 0.8333, 0.1513], ["Si", 0.0, 0.3333, 0.1513], ["C", 1.0, 0.5, 0.1638], ["C", 0.1667, 0.8333, 0.1638], ["C", 0.0, 0.0, 0.1638], ["C", 0.1667, 0.3333, 0.1638], ["C", 0.3333, 0.6667, 0.1638], ["C", 0.3333, 0.1667, 0.1638], ["C", 0.5, 0.5, 0.1638], ["C", 0.6667, 0.8333, 0.1638], ["C", 0.5, 1.0, 0.1638], ["C", 0.6667, 0.3333, 0.1638], ["C", 0.8333, 0.6667, 0.1638], ["C", 0.8333, 0.1667, 0.1638], ["Si", 1.0, 0.5, 0.2018], ["Si", 0.1667, 0.8333, 0.2018], ["Si", 0.0, 0.0, 0.2018], ["Si", 0.1667, 0.3333, 0.2018], ["Si", 0.3333, 0.6667, 0.2018], ["Si", 0.3333, 0.1667, 0.2018], ["Si", 0.5, 0.5, 0.2018], ["Si", 0.6667, 0.8333, 0.2018], ["Si", 0.5, 1.0, 0.2018], ["Si", 0.6667, 0.3333, 0.2018], ["Si", 0.8333, 0.6667, 0.2018], ["Si", 0.8333, 0.1667, 0.2018], ["C", 0.1667, 0.6667, 0.2144], ["C", 0.3333, 0.0, 0.2144], ["C", 0.1667, 0.1667, 0.2144], ["C", 0.3333, 0.5, 0.2144], ["C", 0.5, 0.8333, 0.2144], ["C", 0.5, 0.3333, 0.2144], ["C", 0.6667, 0.6667, 0.2144], ["C", 0.8333, 0.0, 0.2144], ["C", 0.6667, 0.1667, 0.2144], ["C", 0.8333, 0.5, 0.2144], ["C", 0.0, 0.8333, 0.2144], ["C", 0.0, 0.3333, 0.2144], ["H", 0.1667, 0.6667, 0.2358], ["H", 0.3333, 0.0, 0.2358], ["H", 0.1667, 0.1667, 0.2358], ["H", 0.3333, 0.5, 0.2358], ["H", 0.5, 0.8333, 0.2358], ["H", 0.5, 0.3333, 0.2358], ["H", 0.6667, 0.6667, 0.2358], ["H", 0.8333, 0.0, 0.2358], ["H", 0.6667, 0.1667, 0.2358], ["H", 0.8333, 0.5, 0.2358], ["H", 0.0, 0.8333, 0.2358], ["H", 0.0, 0.3333, 0.2358], ["O", 0.7515, 0.9084, 0.672], ["O", 0.1638, 0.8314, 0.9678], ["Nb", 0.4777, 0.3504, 0.9387], ["Nb", 0.1591, 0.3305, 0.9284], ["Nb", 0.2994, 0.4951, 0.611], ["Nb", 0.0877, 0.342, 0.7738], ["O", 0.6685, 0.8427, 0.9673], ["Nb", 0.8572, 0.0405, 0.6079], ["N", 0.9329, 0.7576, 0.6935], ["O", 0.8378, 0.1288, 0.8501], ["O", 0.9332, 0.3347, 0.741], ["Nb", 0.0188, 0.8382, 0.6096], ["O", 0.1758, 0.5162, 0.9188], ["O", 0.6684, 0.4725, 0.9231], ["N", 0.6559, 0.3611, 0.6886], ["N", 0.8407, 0.1511, 0.5828], ["O", 0.1633, 0.9716, 0.926], ["N", 0.6297, 0.6306, 0.6763], ["N", 0.0852, 0.2145, 0.741], ["O", 0.9775, 0.9797, 0.9671], ["Nb", 0.0719, 0.6999, 0.6868], ["N", 0.157, 0.3246, 0.9642], ["N", 0.8457, 0.9772, 0.7261], ["O", 0.9844, 0.672, 0.6281], ["O", 0.6505, 0.6865, 0.7273], ["N", 0.5005, 0.6717, 0.6279], ["O", 0.1639, 0.4701, 0.6348], ["O", 0.3109, 0.8291, 0.9245], ["O", 0.8785, 0.9166, 0.8727], ["O", 0.3531, 0.1802, 0.582], ["Nb", 0.7957, 0.811, 0.6997], ["N", 0.8038, 0.2083, 0.6816], ["O", 0.3469, 0.3613, 0.6256], ["Nb", 0.9953, 0.8301, 0.9411], ["O", 0.854, 0.6723, 0.9675], ["N", 0.8313, 0.6612, 0.5846], ["Nb", 0.9896, 0.0206, 0.7541], ["O", 0.4423, 0.7283, 0.6913], ["N", 0.9822, 0.4936, 0.5826], ["O", 0.9883, 0.9905, 0.583], ["O", 0.0012, 0.6607, 0.9263], ["O", 0.8512, 0.8505, 0.925], ["O", 0.4796, 0.176, 0.9202], ["Nb", 0.2845, 0.0567, 0.6639], ["Nb", 0.6062, 0.1558, 0.6944], ["Nb", 0.4929, 0.852, 0.603], ["O", 0.3922, 0.8309, 0.633], ["N", 0.0673, 0.2996, 0.6904], ["O", 0.8299, 0.14, 0.9667], ["O", 0.5005, 0.4836, 0.9673], ["O", 0.1502, 0.8432, 0.582], ["N", 0.6684, 0.0429, 0.7915], ["O", 0.421, 0.0481, 0.7654], ["O", 0.3431, 0.6703, 0.5822], ["O", 0.3563, 0.2588, 0.7354], ["Nb", 0.8921, 0.1922, 0.7172], ["O", 0.8423, 0.8362, 0.6233], ["O", 0.6523, 0.4847, 0.6273], ["Nb", 0.4909, 0.5913, 0.7047], ["O", 0.3138, 0.6645, 0.968], ["O", 0.7068, 0.9835, 0.9121], ["Nb", 0.8006, 0.9826, 0.9441], ["N", 0.5069, 0.5025, 0.5842], ["Nb", 0.2692, 0.6444, 0.7409], ["Nb", 0.5731, 0.4257, 0.6656], ["O", 0.1708, 0.7144, 0.7198], ["Nb", 0.846, 0.1351, 0.8107], ["Nb", 0.9577, 0.3239, 0.6569], ["O", 0.3992, 0.3958, 0.6872], ["O", 0.2134, 0.8467, 0.6669], ["Nb", 0.213, 0.2909, 0.7084], ["O", 0.1852, 0.3649, 0.5822], ["N", 0.4519, 0.2138, 0.6442], ["Nb", 0.8542, 0.0532, 0.8837], ["O", 0.1559, 0.5572, 0.7696], ["O", 0.4897, 0.9934, 0.5806], ["O", 0.8514, 0.3453, 0.92], ["N", 0.1207, 0.9596, 0.7447], ["O", 0.9903, 0.1509, 0.9133], ["N", 0.3553, 0.1695, 0.9652], ["N", 0.338, 0.3517, 0.9172], ["Nb", 0.8252, 0.4641, 0.9393], ["O", 0.0039, 0.5144, 0.9671], ["O", 0.0091, 0.5172, 0.6743], ["Nb", 0.6572, 0.6735, 0.6046], ["Nb", 0.8575, 0.497, 0.6058], ["O", 0.6845, 0.3448, 0.9675], ["Nb", 0.3196, 0.0754, 0.7359], ["Nb", 0.4774, 0.3087, 0.6084], ["O", 0.6655, 0.9685, 0.6255], ["Nb", 0.5559, 0.8308, 0.6595], ["O", 0.9469, 0.3282, 0.8015], ["O", 0.245, 0.375, 0.7887], ["O", 0.6591, 0.3428, 0.5836], ["O", 0.1869, 0.126, 0.6838], ["O", 0.1522, 0.9869, 0.6321], ["O", 0.964, 0.1751, 0.6353], ["Nb", 0.1874, 0.6607, 0.941], ["O", 0.4845, 0.994, 0.9668], ["N", 0.966, 0.091, 0.7898], ["N", 0.6638, 0.1133, 0.7283], ["N", 0.2969, 0.4972, 0.7258], ["Nb", 0.5653, 0.0011, 0.76], ["N", 0.3867, 0.0621, 0.7], ["O", 0.8394, 0.3592, 0.6331], ["Nb", 0.3623, 0.0273, 0.9417], ["N", 0.6618, 0.8262, 0.5824], ["O", 0.4524, 0.7969, 0.7522], ["O", 0.5447, 0.9911, 0.6699]]}, "definitions": "The barrier for holes is the channel's valence edge less the insulator's, and that for electrons is the insulator's conduction edge less the channel's. By our own rule, the glass's valence edge passes over one filled level for every 20 anions, which in oxides usually puts it 0.2 to 0.7 eV under the highest, and with nitrogen can put it further. Its conduction edge passes over up to as many empty levels that are spread over fewer than ten atoms.", "run_times": ["r²SCAN and HSE06 on the channel's crystal (8 atoms): 8 s on 16 vCPUs (Intel Xeon).", "melt, quench and vibrations of the glass with PET-MAD, 6 runs (102 atoms): 967 to 1,585 s each on 4 vCPUs (AMD EPYC, Intel Xeon).", "r²SCAN relaxation of the glass in the DFT code, 6 runs (102 atoms): 136 to 446 s each on 16 vCPUs (AMD EPYC).", "levels of the glass in the DFT code, once with HSE06 and twice with dielectric-dependent PBE0, 6 runs (102 atoms): 248 to 392 s each on 16 vCPUs (AMD EPYC).", "melt and quench of the insulator on the channel with PET-MAD, 10 runs (277 atoms): 1,302 to 1,869 s each on 16 vCPUs (AMD EPYC).", "r²SCAN relaxation of the stack in the DFT code, 10 runs (373 atoms): 352 to 1,340 s each on 16 vCPUs (AMD EPYC, Intel Xeon)."]}